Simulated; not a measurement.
{"formula": "Cs5KBi2", "space_group": "P-6m2", "property": "spin–orbit splittings at the band edges", "method": {"name": "r²SCAN with spin–orbit coupling", "program": "dft", "known_error": "In our tests on 11 semiconductors with no atom heavier than tellurium, r²SCAN's split-off energies were typically 5% under the measured ones (in Carrier and Wei, arXiv:cond-mat/0403409), while its gaps are usually too narrow, and its spin splittings have had only one test against measurement (Sakano et al., arXiv:1205.3005)."}, "notes": ["The bands, and so the gap, were made self-consistent with spin–orbit coupling, with no atom moved.", "The remaining notes are on the crystal's structure and ground state.", "Without spin–orbit coupling, the gap in r²SCAN+rVV10 of a compound of Pb, Bi or Po can be far wider than the real one, as it is in PbTe and Bi₂Te₃."], "structure": {"cell": {"a": 6.49, "c": 11.88}, "sites": [["Cs", "1a", 0, 0, 0], ["Cs", "2h", "1/3", "2/3", 0.3337], ["Cs", "2i", "2/3", "1/3", 0.1647], ["K", "1b", 0, 0, 0.5], ["Bi", "1c", "1/3", "2/3", 0], ["Bi", "1f", "2/3", "1/3", 0.5]], "relaxed_in": "r²SCAN+rVV10", "starting_structure": "a calculated one from the Open Quantum Materials Database"}, "values": {"r²SCAN_gap_without_the_coupling_eV": 0.13, "r²SCAN_gap_with_the_coupling_eV": 0.0}, "ground_state": {"method": "r²SCAN+rVV10", "program": "dft", "energy_above_hull_meV_per_atom": 24, "magnetic_order": "none"}, "notes_on_the_results": {"notes": ["With the coupling any gap is under 0.05 eV in this functional, so there are no band edges to tell of.", "The remaining notes are on the crystal's structure and ground state.", "Spin–orbit coupling takes the ground state's density of states at the Fermi level from 0.00 to 0.17 per eV per atom."]}, "run_times": {"this_property": ["r²SCAN single point, 2 runs (8 atoms): 12 s (32 k-points) and 22 s (144 k-points) on 4 vCPUs (Intel Xeon).", "r²SCAN single point with band energies, 3 runs (8 atoms, 75 k-points): from 7 s (bands at 6 k-points) to 53 s (bands at 57 k-points) on 4 vCPUs, summing to 82 s.", "r²SCAN+SOC single point with band energies (8 atoms, 75 k-points, with a search for the band edges over many further k-points): 16 s on 16 vCPUs (AMD EPYC).", "Together these used 12 vCPU-minutes."]}}